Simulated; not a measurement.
{"formula": "Cu(NH3)2Br", "space_group": "C2/c", "property": "effective masses", "method": {"name": "r²SCAN+rVV10 without spin–orbit coupling or phonons, as the bare bands' conductivity masses, averaged over each edge's carriers at 300 K", "program": "The DFT code and BoltzTraP2 26.3.1", "known_error": "In our tests against HSE06 with spin–orbit coupling, r²SCAN's mean masses were 8% off for the electrons of 12 semiconductors and 13% off for the holes of nine, which were mostly too light."}, "notes": ["A carrier's mass is the harmonic mean over directions.", "The distance to the next band is the least at one k-point, among the states within 0.1 eV of the edge.", "Values are capped at 50 mₑ. A heavier mass is only rough, and the interpolation's noise can make it far too light.", "Coordinates of k are in the reciprocal axes of the conventional cell.", "The remaining notes are on the crystal's structure and ground state.", "r²SCAN+rVV10 puts Cu's and Ag's filled d levels too high, so such a compound's gap is typically 0.6 to 1.1 eV too narrow, and can close."], "structure": {"cell": {"a": 6.652, "b": 12.671, "c": 5.655, "beta": 114.31}, "sites": [["Cu", "4a", 0, 0, 0], ["N", "8f", 0.1731, 0.1236, 0.0924], ["H", "8f", 0.0856, 0.1915, 0.0773], ["H", "8f", 0.216, 0.3806, 0.7172], ["H", "8f", 0.2383, 0.3689, 1.0181], ["Br", "4e", 0, 0.3701, 0.25]], "relaxed_in": "r²SCAN+rVV10", "starting_structure": "a measured one from the Crystallography Open Database"}, "values": {"electron_mass_mₑ": 0.51, "electron_masses_by_direction_mₑ": {"at 6° from the normal to the bc plane": 0.59, "across that direction": 0.48}, "electron_density_of_states_mass_mₑ": 0.51, "effective_density_of_conduction_states_at_300_K_per_cm3": 9.1e+18, "conduction_bottom_at": "Γ", "distance_to_the_next_conduction_band_eV": 1.16, "hole_mass_mₑ": 1.2, "hole_masses_by_direction_mₑ": {"along c": 0.46, "normal to the bc plane": 2.5, "along b": "over 50"}, "hole_density_of_states_mass_mₑ": 3.6, "effective_density_of_valence_states_at_300_K_per_cm3": 1.7e+20, "valence_top_at": "zone-boundary point k = (0, 1, 0)", "distance_to_the_next_valence_band_eV": 1.1}, "ground_state": {"method": "r²SCAN+rVV10", "program": "dft", "energy_above_hull_meV_per_atom": 21, "magnetic_order": "none"}, "notes_on_the_results": {"notes": ["The valence band comes within 0.02 eV of its top at Γ too.", "Holes, whose edge lies at the zone-boundary point k = (0, 1, 0): 0.46 mₑ along c, 2.54 normal to the bc plane and 880 along b, with a harmonic mean of 1.17. Their band comes within 0.02 eV of that edge at Γ, where the gap counts as direct. Their density-of-states mass, with all bands and valleys, is 3.55 mₑ. At the edge's own wavevector, the next band lies 1.22 eV lower. Among the states within 0.1 eV of the edge, that vertical distance falls to about 1.10 eV."]}, "run_times": {"this_property": ["r²SCAN+rVV10 single point with band energies, 5 runs (20 atoms, 48 k-points): from 7 s (bands at 78 k-points) to 11 s (bands at 252 k-points) on 16 vCPUs (AMD EPYC), summing to 44 s.", "r²SCAN+rVV10 single point with band energies (20 atoms, 48 k-points, bands at 1 k-point): 8 s on 4 vCPUs (AMD EPYC).", "BoltzTraP2, band interpolation and Boltzmann transport (20 atoms, 2 bands, 556 irreducible k-points): 6 s on 4 vCPUs (Intel Xeon).", "Together these used 13 vCPU-minutes."]}}